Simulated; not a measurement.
{"formula": "NiTi(PO4)2", "space_group": "P2_1/m", "property": "altermagnetism and spin splitting", "method": {"name": "r²SCAN+U (U = 2.4 eV on Ni and 1.4 eV on Ti)", "program": "dft", "known_error": "Its classing of a given order agreed with a second analysis for all 137 antiferromagnets in our tests, so it is as sure as the calculated order and structure."}, "notes": ["The remaining notes are on the crystal's structure and ground state.", "In our tests on oxides of divalent Mn or Ni, the gap in r²SCAN with a U was mostly too narrow, by up to 1.8 eV.", "r²SCAN+U can choose the wrong magnetic order, or give one to a crystal that really has none."], "values": {"is_altermagnet": false, "largest_spin_moment_within_a_sphere_μB": 1.71}, "structure": {"cell": {"a": 4.815, "b": 5.795, "c": 9.826, "beta": 91.04}, "sites": [["Ni", "2e", 0.0485, 0.25, 0.2726], ["Ti", "2e", 0.4592, 0.25, 0.7728], ["P", "2e", 0.5763, 0.25, 0.0951], ["P", "2e", 0.8798, 0.25, 0.5924], ["O", "2e", 0.1887, 0.25, 0.6323], ["O", "2e", 0.2674, 0.25, 0.1073], ["O", "2e", 0.6539, 0.25, 0.9435], ["O", "2e", 0.8362, 0.25, 0.4423], ["O", "4f", 0.2709, 0.5482, 0.3319], ["O", "4f", 0.2784, 0.5412, 0.8313]], "relaxed_in": "r²SCAN+U (U = 2.4 eV on Ni and 1.4 eV on Ti)", "starting_structure": "a calculated one from the Materials Project"}, "ground_state": {"method": "r²SCAN+U", "program": "dft", "energy_above_hull_meV_per_atom": 32, "magnetic_order": "antiferromagnetic"}, "notes_on_the_results": {"notes": ["In the calculated order, spins are opposed in all of the Ni–Ni pairs at 4.81 Å and in half at 5.35 Å. The real crystal's pattern can be another.", "It isn't an altermagnet, since a translation takes one spin's atoms to the other's, which makes the two spins' bands the same at every k-point. None of the orders that were searched is one.", "The remaining notes are on the crystal's structure and ground state.", "Another structure of this formula, one from the Materials Project in space group R3, lies 8 meV per atom below the crystal."]}}